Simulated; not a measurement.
{"formula": "ScZrFe2Si2C", "space_group": "Cm", "property": "magnetic ground state among collinear orders", "method": {"name": "r²SCAN", "program": "dft", "known_error": "On metals of V to Ni other than oxides and halides in our tests, it told rightly whether a magnet has a net moment or is an antiferromagnet in 82 of 96, made strong magnets' net moments 14% too large on average, and gave moments to 13 of 22 that have no magnetic order. Its competing phases and elements may have used any of our builds. Put on one zero, their energies agreed within 0.13 meV per atom in nine of ten, but about one magnetic run in fifty ended in another state."}, "notes": ["The moments are spins alone, and a site's is that within a sphere whose radius is about 0.4 of its atom's shortest bond.", "A label such as Fe1 counts that element's sites, in the structure's order.", "r²SCAN puts the magnetic metals Cr, Fe and Co too low in energy beside many of their compounds, so one that has been made can seem unstable, most of all where that element is among its competing phases.", "Plain r²SCAN's moments in the antiferromagnetic metals that we tested were about right where the measured ones are large, but 1 to 2 μB too high where those are about 2 μB or less. Plain r²SCAN also gives moments, small or large, to many metals that have no magnetic order."], "caution": "Some of these results are doubtful; see the notes after them.", "structure": {"cell": {"a": 10.129, "b": 3.729, "c": 6.425, "beta": 128.12}, "sites": [["Sc", "2a", 0, 0, 0], ["Zr", "2a", 0.1222, 0, 0.5823], ["Fe", "2a", 0.3555, 0, 0.1907], ["Fe", "2a", 0.7652, 0, 0.3881], ["Si", "2a", 0.4089, 0, 0.5967], ["Si", "2a", 0.7126, 0, 0.9837], ["C", "2a", 0.5609, 0, 0.2915]], "relaxed_in": "r²SCAN", "starting_structure": "a calculated one from the Open Quantum Materials Database"}, "values": {"magnetic_order": "antiferromagnetic", "kind_of_order_is_decided_in_this_method": true, "net_moment_μB_per_formula_unit": 0.0, "site_moments_μB": {"Fe1": [0.84, -0.84], "Fe2": [0.8, -0.8]}, "list_of_orders": [{"order": "the ground state's order (spins opposed in half of the Fe1–Fe2 pairs at 2.71 Å)", "energy_meV_per_magnetic_atom": -1.9}, {"order": "spins opposed in all of the Fe1–Fe2 pairs at 2.71 Å (0.3 μB on Fe)", "energy_meV_per_magnetic_atom": -0.4}, {"order": "no moments", "energy_meV_per_magnetic_atom": 0}]}, "ground_state": {"method": "r²SCAN", "program": "dft", "energy_above_hull_meV_per_atom": 87}, "notes_on_the_results": {"notes": ["By their coarse meshes of k-points, the list's energies can be several meV off.", "Spins are opposed in half of the Fe1–Fe2 pairs at 2.71 Å and in all at 3.51 Å. The spins form (111) layers 1.0 to 1.5 Å apart, two up and two down. DFT often gives a metal weak moments that the real one lacks, so this one's may not be real.", "This is the lowest state found from 18 collinear starts. The list's distances and energies, per Fe, are from rougher runs with fewer k-points, on the structure relaxed from parallel spins. With the two compared states relaxed and with the full k-points, this state lies 4.4 meV per Fe below the state without moments."]}}